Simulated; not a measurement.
{"formula": "Gd3Pt2Si4", "space_group": "C2/m", "property": "electric field gradients and quadrupole couplings", "method": {"name": "r²SCAN", "program": "dft", "known_error": "These runs use the DFT code's usual PAW data, as the ground state did."}, "notes": ["The gradients are for atoms at rest. Vzz is the tensor's principal value of largest size. A coupling is the size of eQVzz/h, for the isotope's tabulated quadrupole moment Q (Stone, IAEA, INDC(NDS)-0833, 2021). A site's number counts its element's sites in the structure's order.", "Spin–orbit coupling is left out, which can move the gradients at and beside Gd and Pt. In our tests it moved some heavy elements' by next to nothing, and Bi's in Bi₂Se₃ by over half.", "The gradient at Gd1 and Gd2 is less sure than the known error says: in our tests on three metals, Gd's was 0.4 to 1.6 times the measured one.", "We haven't compared a gradient at Pt with measurement, so the known error doesn't cover it.", "The gradients are those of the magnetic state, whose order, uneven filling of the orbitals or slight distortion can give a site a gradient or an asymmetry that the structure's symmetry forbids. Where it makes a site's atoms differ, the largest is given. An NQR line leaves out the hyperfine field of that order, which would split it.", "The remaining notes are on the crystal's structure and ground state.", "r²SCAN can choose the wrong magnetic order in a metal."], "caution": "The crystal's structure or ground state is in some doubt; see the notes after the results.", "values": {"sites": {"Gd1": {"Vzz_1e21_V_per_m2": 8.44, "asymmetry": 0.78, "isotope": "155Gd", "quadrupole_coupling_size_MHz": 259, "highest_NQR_line_MHz": 142}, "Gd2": {"Vzz_1e21_V_per_m2": -6.1, "asymmetry": 0.12, "isotope": "155Gd", "quadrupole_coupling_size_MHz": 187, "highest_NQR_line_MHz": 93.9}, "Pt": {"Vzz_1e21_V_per_m2": 29.5, "asymmetry": 0.01, "Vzz_axis": "at 88° to its shortest bond (to Si)"}, "Si1": {"Vzz_1e21_V_per_m2": -2.04, "asymmetry": 0.37}, "Si2": {"Vzz_1e21_V_per_m2": 3.22, "asymmetry": 0.45}}}, "structure": {"cell": {"a": 10.933, "b": 4.112, "c": 8.206, "beta": 100.75}, "sites": [["Gd", "2a", 0, 0, 0], ["Gd", "4i", 0.3341, 0, 0.3348], ["Pt", "4i", 0.3914, 0, 0.7217], ["Si", "4i", 0.0523, 0, 0.3868], ["Si", "4i", 0.2754, 0, 0.9369]], "relaxed_in": "r²SCAN", "starting_structure": "a guess, made by putting other elements into another crystal's structure, and relaxing or resizing it with learned potentials"}, "ground_state": {"method": "r²SCAN", "program": "dft", "energy_above_hull_meV_per_atom": 7, "magnetic_order": "antiferromagnetic", "kind_of_order_is_decided_in_this_method": false}, "notes_on_the_results": {"notes": ["By Löwdin's projections in the DFT code, Pt's d orbitals hold 8.97 electrons, and dxy + dx²−y² − (dxz + dyz)/2 − dz² is −0.13, with z along the axis of Vzz. These counts move charge from anions to cations, so they compare only between sites with like neighbours, and to about 0.03 electron. A positive imbalance makes Vzz more positive, but uneven p orbitals, which aren't counted, often outweigh it.", "The gradient at Pt is what is left of large parts that cancel.", "At Gd1, Gd2, Si1 and Si2, a coarser mesh of k-points may change the gradient by up to a quarter, or by 0.04 × 10²¹ V/m² where it is small.", "The remaining notes are on the crystal's structure and ground state.", "The magnetic order is undecided, since the lowest states are too close to rank with confidence."]}, "run_times": {"this_property": ["r²SCAN single point with electric field gradients (18 atoms, 540 k-points, spin-polarised): 2.4 min on 16 vCPUs (Intel Xeon).", "r²SCAN single point with electric field gradients on a coarser k-mesh as a check (18 atoms, 240 k-points, spin-polarised): 85 s on 16 vCPUs (Intel Xeon).", "r²SCAN single point (18 atoms, 240 k-points, spin-polarised): 2.0 min on 16 vCPUs (Intel Xeon).", "Together these used 93 vCPU-minutes."]}}